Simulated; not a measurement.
{"formula": "K4UO5", "space_group": "P-1", "property": "elastic stiffness", "method": {"name": "r²SCAN, from the stresses under strains of about 1% with the atoms relaxed, at 0 K", "program": "dft", "known_error": "In our tests of r²SCAN on semiconductors and insulators without moments, the bulk modulus was typically 6% from the measured one (167 crystals), and the shear modulus 4%, mostly too high (57)."}, "notes": ["The constants are the independent ones, in Voigt's notation, with x along a and y in the plane of a and b.", "The first three moduli are a polycrystal's, as Hill's means of Reuss's and Voigt's bounds, and they give the sound speeds and the Debye temperature. The hydrostatic bulk modulus is a single crystal's, in the limit of zero pressure. The minimum conductivity is Cahill's estimate of what vibrations alone would carry in the same solid fully disordered, at high temperature, and isn't the crystal's.", "An elastically stable crystal can still have unstable vibrations.", "The values leave out spin–orbit coupling.", "The remaining notes are on the crystal's structure and ground state.", "Where empty 5f levels set the gap, that in r²SCAN can be far narrower than a hybrid functional's, and we haven't tested it against measurement.", "With spin–orbit coupling a gap in r²SCAN is usually too narrow, so it needn't be nearer the real one than the gap without."], "caution": "The crystal's structure or ground state is in some doubt; see the notes after the results.", "structure": {"cell": {"a": 6.451, "b": 6.474, "c": 9.714, "alpha": 108.86, "beta": 101.41, "gamma": 102.36}, "sites": [["K", "1a", 0, 0, 0], ["K", "1f", 0.5, 0, 0.5], ["K", "2i", 0.0008, 0.1979, 0.4031], ["K", "2i", 0.4813, 0.1963, 0.9034], ["K", "2i", 0.4963, 0.6113, 0.6973], ["U", "2i", 0.0055, 0.5949, 0.1963], ["O", "2i", 0.1814, 0.4305, 0.0352], ["O", "2i", 0.198, 0.2554, 0.6931], ["O", "2i", 0.1984, 0.716, 0.8415], ["O", "2i", 0.2068, 0.9077, 0.2362], ["O", "2i", 0.2113, 0.592, 0.3896]], "relaxed_in": "r²SCAN", "starting_structure": "a calculated one from the Materials Project"}, "values": {"bulk_modulus_GPa": 43.6, "shear_modulus_GPa": 23.9, "young_modulus_GPa": 60.5, "poisson_ratio": 0.27, "elastically_stable": true, "elastic_constants_GPa": {"C11": 73.7, "C12": 20.5, "C13": 22.8, "C22": 83.9, "C23": 31.0, "C33": 90.9, "C44": 24.9, "C55": 22.9, "C66": 19.9, "C14": 1.4, "C15": 5.2, "C16": 2.4, "C24": -2.2, "C25": -1.0, "C26": -11.1, "C34": 4.3, "C35": -1.6, "C36": 1.6, "C45": 4.4, "C46": -1.4, "C56": 1.7}, "density_g_per_cm3": 4.39, "hydrostatic_bulk_modulus_GPa": 43.0, "bulk_modulus_bounds_GPa": [43.0, 44.1], "shear_modulus_bounds_GPa": [22.5, 25.2], "universal_anisotropy_index": 0.6, "bulk_over_shear_modulus": 1.83, "young_moduli_along_x_y_z_GPa": [63.6, 62.8, 73.2], "linear_compressibilities_along_x_y_z_per_TPa": [9.62, 7.73, 5.9], "longitudinal_sound_speed_km_per_s": 4.14, "transverse_sound_speed_km_per_s": 2.33, "mean_sound_speed_km_per_s": 2.59, "debye_temperature_K": 295, "minimum_lattice_thermal_conductivity_W_per_m_K": 0.71}, "ground_state": {"method": "r²SCAN", "program": "dft", "energy_above_hull_meV_per_atom": 0, "magnetic_order": "none"}, "notes_on_the_results": {"notes": ["The remaining notes are on the crystal's structure and ground state.", "Learned potentials relaxed some other structures of this formula and put them higher, and DFT didn't calculate them, so one may still be lower."]}, "run_times": {"this_property": ["r²SCAN relaxation in a fixed cell for the elastic constants, 13 runs (20 atoms, 72 k-points): from 21 s (3 steps) to 33 s (6 steps) on 16 vCPUs (AMD EPYC), summing to 6.1 min."]}}